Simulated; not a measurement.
{"formula": "Sc2Hf2C3", "space_group": "C2/m", "property": "optical response and colour of a metal", "method": {"name": "r²SCAN", "program": "dft", "known_error": "In our tests on 21 metals, its reflectance near 633 nm missed the measured one by 4 percentage points in the median, but by 19 to 28 in copper, TiN and AuAl₂, and in an earlier test by 38 in VN."}, "notes": ["The spectrum is that of independent particles, without local fields or spin–orbit coupling. The free electrons' damping isn't calculated, but taken as 0.1 eV. The transitions between bands are smeared by 0.1 eV, and their lifetimes, which would smooth peaks and dips, are left out.", "A reflectance is a flat surface's at normal incidence, and the colour is that of its mirror reflection in daylight. They and ε are means over polarisations. The film is free-standing and has that mean ε, and the sunlight is AM1.5G. The sphere is far smaller than the wavelength, and a value for a range is a mean over photon energy.", "The lowest plasmon is taken as the first energy at which ε₁ rises through zero with an ε₂ under 2, or under 5 if that zero is sharp. The strongest peak of energy loss can lie far higher. Over 8 eV ε₁ often grazes zero, so the plasmon can be many eV wide, and another zero could have counted. Its energy hasn't been tested against measurement."], "values": {"unscreened_plasma_energy_of_free_electrons_eV": 2.46, "least_unscreened_plasma_energy_over_polarisations_eV": 1.91, "polarisation_of_plasmon_and_onset": "in the direction in which the crystal conducts best", "lowest_plasmon_eV": 19.24, "interband_onset_eV": null, "reflectance_percent": {"450 nm": 35, "550 nm": 40, "633 nm": 42, "650 nm": 42}, "permittivity_at_633_nm": {"ε1": 3.5, "ε2": 13}, "interband_ε2": {"0.5 eV": 29, "0.75 eV": 18, "1 eV": 15, "1.25 eV": 16, "1.5 eV": 15, "2 eV": 12, "3 eV": 8.3, "5 eV": 7.4}, "colour_CIELAB": {"L*": 69, "a*": 0, "b*": 5, "C*": 5}, "sunlight_absorbed_by_an_opaque_piece_percent": 57, "daylight_through_a_10_nm_film_percent": 38, "width_of_hyperbolic_range_eV": 0.0, "absorption_of_a_small_sphere_in_water_um2_per_um3": {"400 to 700 nm": 17, "700 to 1350 nm": 7.0}, "mean_interband_ε2_from_800_to_2500_nm": 17}, "structure": {"cell": {"a": 10.977, "b": 3.293, "c": 5.734, "beta": 100.17}, "sites": [["Sc", "4i", 0.1364, 0, 0.3709], ["Hf", "4i", 0.373, 0, 0.1073], ["C", "2a", 0, 0, 0], ["C", "4i", 0.2473, 0, 0.7551]], "relaxed_in": "r²SCAN", "starting_structure": "a calculated one from the Alexandria database"}, "ground_state": {"method": "r²SCAN", "program": "dft", "energy_above_hull_meV_per_atom": 34, "magnetic_order": "none"}, "notes_on_the_results": {"notes": ["The free electrons' plasma energy is 2.46 eV (2.9 along b, 2.5 at 48° from c and 1.9 at 38° from a). The plasmon is given for light polarised in the direction in which the crystal conducts best. That polarisation's ε₁ first rises through zero at 1.02 eV, but with an ε₂ of 15 that is too damped to count as a plasmon. The lowest zero that is sharp, or has little loss, is the plasmon at 19.24 eV.", "For light polarised in the direction in which the crystal conducts best, the ε₂ of the transitions between bands is already over 1 at 0.3 eV, the lowest energy that is looked at, so no onset is given. A clear window, in which it stays under 1 just above the plasmon, is looked for only where the plasmon lies under 5 eV.", "At 633 nm, by axis, ε is 1.7 + 16i at 45° from a, 3.6 + 14i at 35° from c and 5.1 + 8.7i along b. Depending on the polarisation, the reflectance runs from 34 to 48%, a contrast of 14 points.", "The absorption of a small sphere of it in water has no strong, clear peak between 0.5 and 5 eV, but rises to 42 μm² per μm³ by 5 eV. The sphere's plasmon needs ε₁ near −3.5 and a small ε₂.", "From 6.30 eV to 8 eV, the highest that is looked at, ε₁ is negative for one polarisation and positive for another, and that is the widest of several such stretches. But to count as hyperbolic it has to be larger in size than ε₂ in both, and no such range is 0.05 eV wide. Within that stretch it comes nearest at 6.56 eV, where ε is −1.3 + 7.3i at 40° from c and 1.5 + 7.3i along b."]}, "run_times": {"this_property": ["r²SCAN single point with independent-particle optics (7 atoms, 648 k-points, 324-point k-mesh for the optics, 96 bands, k·p interpolation between the k-points): 71 s on 4 vCPUs (AMD EPYC)."]}}